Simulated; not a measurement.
{"formula": "Sr3As4", "space_group": "Fdd2", "property": "vacancy", "of": {"defect": "As vacancy", "site": ["As", "16b", 0.0859, 0.4978, 0.001], "charge": 0}, "method": {"name": "r²SCAN+rVV10 supercell, relaxed in a fixed cell", "program": "dft", "known_error": "In 25 pure metals the vacancy's energy was 0.3 eV from the measured one on average and up to 1.1 eV off, and five vacancies other than O's in compounds with a gap were 0.2 to 1.1 eV too low; no alloy or metallic compound was checked, and of magnetic compounds only two oxides, whose O vacancies were 0.3 and 0.9 eV too high."}, "notes": ["It is in a supercell of 70 atoms that repeats every 11.6 Å.", "In the compound the chemical potential of As is at most its element's, and wherever it is lower, the vacancy costs less by as much.", "Only the neutral defect was calculated, though in a crystal with a gap a charged one may cost less.", "An element's sites are numbered in the order in which the structure lists them."], "caution": "The crystal's structure or ground state is in some doubt; see the notes after the results.", "values": {"formation_energy_with_its_atom_put_in_its_element_eV": 1.62, "the_same_with_no_atom_moved_eV": 1.8, "element_as": "grey As (space group R-3m)", "change_of_net_moment_muB": 1.0}, "structure": {"cell": {"a": 14.845, "b": 17.854, "c": 5.975}, "sites": [["Sr", "8a", 0, 0, 0], ["Sr", "16b", 0.002, 0.1672, 0.4745], ["As", "16b", 0.0859, 0.3299, 0.4811], ["As", "16b", 0.0859, 0.4978, 0.001]], "relaxed_in": "r²SCAN+rVV10", "starting_structure": "a measured one from the Crystallography Open Database"}, "ground_state": {"method": "r²SCAN+rVV10", "program": "dft", "energy_above_hull_meV_per_atom": 0, "magnetic_order": "none"}, "notes_on_the_results": {"notes": ["Of the sites that DFT relaxed, the cheapest is As2.", "Relaxing moves the nearest atoms: 2 As by 0.04 Å inwards on average.", "The crystal's gap in r²SCAN+rVV10 is 0.83 eV, and the vacancy leaves 1.0 empty states in it, about 0.4 eV above the valence band.", "A learned potential (PET-OMat) gave DFT its first guesses, and found no other low minimum by pushing the atoms around this vacancy. Also relaxed: As1, 0.14 eV higher (its largest move is Sr's 0.22 Å and its highest filled level lies about 1.0 eV above the valence band).", "The remaining notes are on the crystal's structure and ground state.", "At its size, the gap in r²SCAN+rVV10 is typically 20 to 40% too narrow, by our tests, and can be under half the real one."]}, "run_times": {"this_property": ["The learned potential PET-OMat, relaxations of a supercell with a vacancy (69 atoms, 2 defect positions): 31 s on 16 vCPUs (AMD EPYC).", "r²SCAN+rVV10 relaxation in a fixed cell, 4 runs (9 k-points): from 43 s (69 atoms, 4 steps) to 3.9 min (69 atoms, spin-polarised, 4 steps) on 16 vCPUs, summing to 8.9 min.", "r²SCAN+rVV10 single point, 8 runs (69 atoms): from 60 s (9 k-points, spin-polarised) to 19 min (32 k-points, spin-polarised) on 16 vCPUs, summing to 34 min.", "r²SCAN+rVV10 single point (14 atoms, 45 k-points): 12 s on 4 vCPUs (Intel Xeon 6975P-C).", "Together these used 11 vCPU-hours.", "Its runs, timed or not, include those on the perfect crystal, but not any shared ones behind its element's energy."]}}